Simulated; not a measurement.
{"formula": "Rb3USn2S6", "space_group": "C2/m", "property": "altermagnetism and spin splitting", "method": {"name": "r²SCAN+rVV10", "program": "dft", "known_error": "Its classing of a given order agreed with a second analysis for all 137 antiferromagnets in our tests, so it is as sure as the calculated order and structure."}, "notes": ["These values belong to the calculated collinear order, which may well not be the real one, and another order would have others.", "In the calculated order, spins are opposed in half of the U–U pairs at 7.25 Å and in all at 7.26 Å. The real crystal's pattern can be another.", "The values leave out spin–orbit coupling.", "The remaining notes are on the crystal's structure and ground state.", "A partly filled 5f shell has several states in r²SCAN, and a calculation can end in one that is up to 0.1 eV per atom above the lowest, with another gap and another ranking of the magnetic orders.", "The moments on uranium are the spins alone, without the orbital moment, which opposes the spin and is usually as large or larger. The real moments on uranium, and their order, may be quite different, or they may vanish.", "r²SCAN puts the filled 5f levels of uranium too high and the empty ones too low, so the real gap may be much wider than r²SCAN's.", "With spin–orbit coupling a gap in r²SCAN+rVV10 is usually too narrow, so it needn't be nearer the real one than the gap without.", "r²SCAN+rVV10 can choose the wrong magnetic order, or give one to a crystal that really has none."], "values": {"is_altermagnet": false, "largest_spin_moment_within_a_sphere_μB": 1.25}, "structure": {"cell": {"a": 7.264, "b": 12.543, "c": 7.78, "beta": 107.93}, "sites": [["Rb", "2a", 0, 0, 0], ["Rb", "4g", 0, 0.3232, 0], ["U", "2d", 0, 0.5, 0.5], ["Sn", "4h", 0, 0.1653, 0.5], ["S", "4i", 0.2593, 0, 0.6965], ["S", "8j", 0.2176, 0.3462, 0.6922]], "relaxed_in": "r²SCAN+rVV10", "starting_structure": "a calculated one from the Alexandria database"}, "ground_state": {"method": "r²SCAN+rVV10", "program": "dft", "energy_above_hull_meV_per_atom": 5, "magnetic_order": "antiferromagnetic"}, "notes_on_the_results": {"notes": ["It isn't an altermagnet, since a translation takes one spin's atoms to the other's, which makes the two spins' bands the same at every k-point. None of the orders that were searched is one."]}}